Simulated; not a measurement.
{"formula": "Ta", "space_group": "P4_2/mnm", "property": "surface energy and work function", "of": {"face": "(0 0 1)", "termination": "half a plane of Ta, with 11 Ta at 1.33 Å beneath it as cut"}, "method": {"name": "r²SCAN on a slab", "program": "dft", "known_error": "In our r²SCAN tests, work functions were 0.2 eV too low on average and up to 0.7 (37 faces of 16 crystals), and five elements' mean surface energies within 21% of measurement; compounds' are untested."}, "notes": ["The surface stress is rough: in our test on one face of a metal, it went from 0.8 to 1.9 N/m with the mesh and the thickness.", "The cut leaves half of one plane on each side, and a face that ends in a whole plane can have very different values.", "The cut breaks 53.7 Ta–Ta (2.64 to 3.30 Å) bonds per nm², for the two new faces together.", "The slab is bare and stoichiometric. A learned potential (PET-OMat) chose its cut and starting positions, from which r²SCAN relaxed it. A reconstruction may have been missed, and no other thickness was tried.", "The values leave out spin–orbit coupling."], "values": {"surface_energy_J_per_m2": 2.76, "work_function_eV": 3.92, "tensile_surface_stress_averaged_over_directions_N_per_m": 3.0, "outer_atoms_move_out_from_slab_middle_A": {"Ta": -0.13}}, "measured": ["Measured on Ta (bcc, Im-3m): mean surface energy 2.8 J/m².", "Measured on Ta (Im-3m): mean surface energy 2.5 J/m² (at the melting point).", "Measured on Ta (Im-3m): work function 4.15 eV (single crystal, (001) face)."], "structure": {"cell": {"a": 10.214, "c": 5.301}, "sites": [["Ta", "2a", 0, 0, 0], ["Ta", "4f", 0.3949, 0.3949, 0], ["Ta", "8i", 0.0675, 0.7392, 0], ["Ta", "8i", 0.1282, 0.4654, 0], ["Ta", "8j", 0.181, 0.181, 0.2508]], "relaxed_in": "r²SCAN", "starting_structure": "a calculated one from the Materials Project", "slab": {"atoms": 60, "thickness_A": 10.6, "surface_cell": {"a": 10.21, "b": 10.21, "gamma": 90.0}}}, "ground_state": {"method": "r²SCAN", "program": "dft", "energy_above_hull_meV_per_atom": 0, "magnetic_order": "none"}, "notes_on_the_results": {"notes": ["Another cut of this face gives 2.91 J/m², as the mean of its two sides."]}, "run_times": {"this_property": ["The learned potential PET-OMat, first guess at the structure, which DFT may not use (30 atoms): 11 s on 4 vCPUs (AMD EPYC).", "The learned potential PET-OMat, screening and relaxations of candidate slabs, 4 runs: from 43 s (at most 112 atoms, 1 face) to 2.2 min (at most 153 atoms, 3 faces) on 16 vCPUs, summing to 5.4 min.", "r²SCAN relaxation in a fixed cell, 4 runs (60 atoms, cell with vacuum): from 10 min (16 k-points, 7 steps) to 30 min (28 k-points, 6 steps) on 16 vCPUs, summing to 67 min.", "r²SCAN single point, 7 runs: from 53 s (30 atoms, 462 k-points) to 7.5 min (60 atoms, 66 k-points, cell with vacuum) on 16 vCPUs, summing to 23 min.", "Together these used 26 vCPU-hours.", "These runs were for 4 cuts of its faces together."]}}